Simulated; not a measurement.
{"material": "amorphous HfTiO₄ on GaP", "family": "amorphous insulators on silicon, germanium and other cubic channels", "design": {"channel": "GaP", "host": "Ti", "guest": "Hf", "share": 0.5, "nitrogen": 0}, "what": "one cell of amorphous HfTiO₄", "formula": "Hf17Ti17O68", "method": "Quenched from the melt with the learned potential PET-MAD, which also gave the vibrations, and relaxed with its cell in r²SCAN (our DFT code). The gap with vibrations is from one snapshot, so its difference from the gap at rest is noisy. A gap is at Γ. It passes over one filled level for every 20 anions, and up to as many empty ones that are spread over fewer than ten atoms. The optical permittivity is from r²SCAN in VASP.", "check_against_measurements": {"summary": "This method failed its check, against internal photoemission from one group on 12 channels and photoemission from seven groups on silicon. Between channels, a change in the insulator's conduction edge over the channel's valence edge was 0.68 eV off (root mean square), where 0.5 was allowed and predicting no change gives 0.70. A change of insulator was 0.69 eV off for electrons, against 0.64, and 0.87 for holes, against 0.92. Without silica, both were about twice as far off as predicting no change. Against internal photoemission, the conduction edges of insulators other than silica lay 0.5 eV too low on silicon, on average, and 0.5 eV too high on germanium. Barriers for holes were 0.7 eV too high on average, and Al₂O₃'s and HfO₂'s on silicon 0.9 to 2.3 eV too high. Nine of the alloy channels weren't compared, SiGe among them. The channel's gap, which the barrier for electrons subtracts, is unchecked, as are the density, the permittivity and the bonds.", "properties": {}}, "caveats": ["By our own rule, a cell is partly crystallised if its cations' strongest Bragg peak is over half a perfect crystal's. Glassy ones have 0.15 to 0.4 of it, and some lie between.", "The hybrid's gaps of these glasses can miss those of real films by about 2 eV either way. Silica's is 9.9 eV against a measured 8.9 (Afanas'ev and Stesmans, 2000)."], "quench_ps": 13.8, "partly_crystallised": false, "density_g_cm3": 6.104, "optical_permittivity_zz": 4.326, "gap_ev": {"r2scan": 3.407, "hse06": 4.622, "dielectric_dependent_pbe0": 5.206, "dielectric_dependent_pbe0_with_vibrations": 5.107}, "cations": {"Hf": {"anions_around": 6.412, "median_bond_angstrom": 2.108}, "Ti": {"anions_around": 5.471, "median_bond_angstrom": 1.937}}, "largest_force_left_ev_angstrom": 0.071, "structure_from_learned_potential": {"lattice_angstrom": [[11.059, 0.0, 0.0], [0.0, 11.059, 0.0], [0.0, 0.0, 11.059]], "sites_fractional": [["Hf", 0.0498, 0.4569, 0.4066], ["Hf", 0.6937, 0.9983, 0.9013], ["O", 0.4186, 0.5288, 0.5036], ["O", 0.248, 0.6749, 0.6618], ["Ti", 0.8608, 0.1281, 0.712], ["O", 0.9687, 0.8068, 0.3117], ["O", 0.4397, 0.594, 0.7939], ["Ti", 0.1863, 0.4643, 0.1951], ["O", 0.6036, 0.316, 0.1061], ["O", 0.6164, 0.8691, 0.0325], ["Hf", 0.3964, 0.3745, 0.4024], ["O", 0.8802, 0.0748, 0.8774], ["O", 0.333, 0.0603, 0.148], ["Ti", 0.8961, 0.4224, 0.6194], ["Ti", 0.9725, 0.8454, 0.6168], ["Hf", 0.7675, 0.2335, 0.1467], ["O", 0.8505, 0.7758, 0.5435], ["O", 0.2105, 0.6907, 0.9124], ["O", 0.289, 0.9883, 0.6152], ["O", 0.7968, 0.5574, 0.261], ["Hf", 0.5254, 0.7458, 0.3908], ["O", 0.4959, 0.7507, 0.5852], ["O", 0.999, 0.0702, 0.3827], ["O", 0.9545, 0.0056, 0.6514], ["O", 0.0514, 0.7541, 0.73], ["O", 0.5498, 0.4445, 0.3142], ["O", 0.1527, 0.1745, 0.6017], ["O", 0.2135, 0.3881, 0.3571], ["Hf", 0.2414, 0.9257, 0.0702], ["O", 0.3382, 0.3245, 0.5672], ["Ti", 0.1015, 0.5828, 0.6608], ["Ti", 0.4027, 0.6233, 0.6341], ["O", 0.0921, 0.2095, 0.8987], ["Ti", 0.3346, 0.1718, 0.6054], ["Ti", 0.7779, 0.7543, 0.0026], ["O", 0.3935, 0.3145, 0.2084], ["O", 0.3042, 0.225, 0.7744], ["O", 0.4771, 0.8649, 0.2374], ["O", 0.5346, 0.6488, 0.2208], ["Ti", 0.2037, 0.8062, 0.8048], ["Ti", 0.6224, 0.2384, 0.6191], ["O", 0.0132, 0.4076, 0.2253], ["O", 0.7011, 0.1236, 0.7585], ["O", 0.6724, 0.0878, 0.0697], ["Ti", 0.8972, 0.5055, 0.139], ["O", 0.8962, 0.6434, 0.0466], ["O", 0.0988, 0.8613, 0.509], ["O", 0.9366, 0.2776, 0.7183], ["O", 0.4106, 0.3823, 0.9654], ["O", 0.7753, 0.1506, 0.5513], ["Hf", 0.4576, 0.9254, 0.6476], ["O", 0.2197, 0.7774, 0.1728], ["Hf", 0.1566, 0.0329, 0.4787], ["Ti", 0.646, 0.9382, 0.1897], ["O", 0.0671, 0.9785, 0.1037], ["O", 0.1679, 0.942, 0.8991], ["Ti", 0.3883, 0.7161, 0.1665], ["O", 0.8068, 0.8818, 0.1364], ["O", 0.1747, 0.4604, 0.034], ["Hf", 0.937, 0.9693, 0.2299], ["O", 0.4309, 0.6128, 0.0233], ["O", 0.7332, 0.386, 0.596], ["O", 0.5557, 0.3227, 0.7441], ["O", 0.953, 0.2999, 0.4615], ["O", 0.4858, 0.1374, 0.9367], ["O", 0.3342, 0.54, 0.2062], ["O", 0.6606, 0.6259, 0.4453], ["Hf", 0.5038, 0.7525, 0.9021], ["Ti", 0.8595, 0.1777, 0.4115], ["Hf", 0.6978, 0.4446, 0.4178], ["O", 0.7904, 0.0742, 0.2791], ["O", 0.9377, 0.5458, 0.7115], ["O", 0.826, 0.3845, 0.0643], ["O", 0.3258, 0.1309, 0.4263], ["O", 0.3689, 0.831, 0.7814], ["O", 0.1934, 0.466, 0.7748], ["O", 0.0796, 0.4206, 0.5928], ["O", 0.4785, 0.9297, 0.4561], ["O", 0.578, 0.9024, 0.7951], ["O", 0.8771, 0.519, 0.4677], ["Hf", 0.4966, 0.4683, 0.1423], ["Hf", 0.1638, 0.7525, 0.3559], ["Hf", 0.2936, 0.5279, 0.9161], ["Ti", 0.0138, 0.0918, 0.9735], ["O", 0.6891, 0.8306, 0.3282], ["O", 0.9272, 0.1495, 0.101], ["O", 0.5418, 0.0785, 0.2585], ["O", 0.3427, 0.7193, 0.3618], ["O", 0.7706, 0.3001, 0.3185], ["O", 0.2329, 0.9389, 0.3391], ["Hf", 0.8174, 0.7066, 0.3797], ["Hf", 0.1301, 0.2932, 0.7387], ["O", 0.1082, 0.5943, 0.2727], ["O", 0.561, 0.2956, 0.479], ["Hf", 0.4774, 0.1768, 0.1185], ["O", 0.6599, 0.6648, 0.9349], ["Ti", 0.3985, 0.0046, 0.3303], ["Ti", 0.4461, 0.2681, 0.8511], ["O", 0.8105, 0.8592, 0.8848], ["O", 0.3891, 0.8285, 0.0252], ["O", 0.4942, 0.1116, 0.6365], ["O", 0.0963, 0.6223, 0.4953]]}, "structure_after_r2scan": {"lattice_angstrom": [[11.02, 0.366, 0.099], [0.366, 10.864, -0.218], [0.099, -0.218, 11.234]], "sites_fractional": [["Hf", 0.0232, 0.4699, 0.4211], ["Hf", 0.661, 0.9994, 0.894], ["O", 0.4857, 0.5004, 0.5225], ["O", 0.2491, 0.6083, 0.6503], ["Ti", 0.879, 0.105, 0.7012], ["O", 0.976, 0.8223, 0.2992], ["O", 0.4859, 0.5941, 0.767], ["Ti", 0.2036, 0.4417, 0.2336], ["O", 0.5977, 0.3214, 0.0985], ["O", 0.614, 0.866, 0.0313], ["Hf", 0.405, 0.3523, 0.4181], ["O", 0.9387, 0.0468, 0.8394], ["O", 0.3277, 0.0851, 0.141], ["Ti", 0.8799, 0.4229, 0.6434], ["Ti", 0.9935, 0.8036, 0.5848], ["Hf", 0.7614, 0.2464, 0.1561], ["O", 0.8444, 0.7986, 0.5239], ["O", 0.205, 0.692, 0.9138], ["O", 0.2877, 0.9927, 0.5978], ["O", 0.9005, 0.5669, 0.2945], ["Hf", 0.5233, 0.7522, 0.3715], ["O", 0.4845, 0.7449, 0.5569], ["O", 0.9936, 0.0738, 0.3721], ["O", 0.986, 0.9904, 0.61], ["O", 0.0561, 0.7619, 0.7338], ["O", 0.5392, 0.4354, 0.3173], ["O", 0.1536, 0.1845, 0.5932], ["O", 0.2272, 0.4142, 0.3954], ["Hf", 0.251, 0.9472, 0.0648], ["O", 0.3432, 0.3345, 0.5899], ["Ti", 0.0914, 0.5733, 0.6909], ["Ti", 0.4134, 0.6122, 0.6297], ["O", 0.0867, 0.2275, 0.9127], ["Ti", 0.3332, 0.1743, 0.5985], ["Ti", 0.7797, 0.7605, 0.9973], ["O", 0.3705, 0.3309, 0.2139], ["O", 0.2919, 0.2085, 0.7727], ["O", 0.4655, 0.873, 0.2232], ["O", 0.5344, 0.644, 0.2032], ["Ti", 0.1973, 0.812, 0.8124], ["Ti", 0.6279, 0.2246, 0.6286], ["O", 0.0519, 0.3827, 0.2513], ["O", 0.7177, 0.1077, 0.7626], ["O", 0.6609, 0.0914, 0.0667], ["Ti", 0.9489, 0.5062, 0.1369], ["O", 0.8936, 0.645, 0.0608], ["O", 0.1277, 0.8398, 0.4934], ["O", 0.9353, 0.2612, 0.7169], ["O", 0.3799, 0.3637, 0.9738], ["O", 0.7817, 0.1407, 0.5525], ["Hf", 0.4494, 0.9165, 0.6359], ["O", 0.2252, 0.7968, 0.1584], ["Hf", 0.1291, 0.0295, 0.4936], ["Ti", 0.6409, 0.9456, 0.1771], ["O", 0.0762, 0.9972, 0.1048], ["O", 0.1754, 0.9601, 0.9002], ["Ti", 0.3922, 0.7232, 0.1411], ["O", 0.8075, 0.8876, 0.1322], ["O", 0.1176, 0.4825, 0.0693], ["Hf", 0.9347, 0.9841, 0.2158], ["O", 0.4373, 0.6057, 0.0033], ["O", 0.7177, 0.3767, 0.6221], ["O", 0.5479, 0.3081, 0.7597], ["O", 0.9534, 0.3007, 0.4662], ["O", 0.4842, 0.1237, 0.9298], ["O", 0.3112, 0.553, 0.1552], ["O", 0.6694, 0.6318, 0.4091], ["Hf", 0.5119, 0.7304, 0.8847], ["Ti", 0.8551, 0.189, 0.4139], ["Hf", 0.6699, 0.449, 0.4533], ["O", 0.7878, 0.0968, 0.274], ["O", 0.9237, 0.5387, 0.7466], ["O", 0.8454, 0.3933, 0.1015], ["O", 0.3588, 0.1659, 0.4224], ["O", 0.3505, 0.8088, 0.7501], ["O", 0.1706, 0.4584, 0.8148], ["O", 0.0679, 0.4224, 0.6086], ["O", 0.4794, 0.9349, 0.4458], ["O", 0.5588, 0.8913, 0.7906], ["O", 0.8482, 0.5084, 0.5055], ["Hf", 0.488, 0.47, 0.1515], ["Hf", 0.1714, 0.7642, 0.327], ["Hf", 0.2545, 0.5218, 0.9665], ["Ti", 0.0218, 0.0952, 0.9646], ["O", 0.6808, 0.8397, 0.309], ["O", 0.9007, 0.1404, 0.0774], ["O", 0.5344, 0.0889, 0.2485], ["O", 0.3488, 0.7129, 0.3391], ["O", 0.7631, 0.3214, 0.3315], ["O", 0.2362, 0.9665, 0.3435], ["Hf", 0.8215, 0.7272, 0.3635], ["Hf", 0.121, 0.2925, 0.7488], ["O", 0.1279, 0.5927, 0.3065], ["O", 0.5723, 0.2729, 0.4866], ["Hf", 0.4723, 0.1828, 0.1076], ["O", 0.6756, 0.6632, 0.9242], ["Ti", 0.3959, 0.017, 0.3298], ["Ti", 0.4287, 0.2574, 0.847], ["O", 0.8008, 0.8723, 0.8867], ["O", 0.3896, 0.8308, 0.0039], ["O", 0.4928, 0.1024, 0.6418], ["O", 0.0374, 0.6355, 0.5364]]}, "run_times": ["r²SCAN and HSE06 on the channel's crystal in our DFT code (8 atoms): 15 s on 16 vCPUs (AMD EPYC).", "melt, quench and vibrations of the glass with PET-MAD, 6 runs (102 atoms): 2,140 to 2,190 s each on 4 vCPUs (AMD EPYC).", "r²SCAN relaxation of the glass in our DFT code, 6 runs (102 atoms): 198 to 529 s each on 16 vCPUs (AMD EPYC, Intel Xeon).", "levels of the glass in our DFT code, once with HSE06 and twice with dielectric-dependent PBE0, 6 runs (102 atoms): 435 to 1,007 s each on 16 vCPUs (AMD EPYC, Intel Xeon).", "melt and quench of the insulator on the channel with PET-MAD, 10 runs (220 atoms): 542 to 1,390 s each on 16 vCPUs (AMD EPYC, Intel Xeon).", "r²SCAN relaxation of the stack in our DFT code, 10 runs (220 atoms): 219 to 603 s each on 16 vCPUs (AMD EPYC, Intel Xeon)."]}